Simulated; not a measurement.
{"formula": "Mn4(PO4)3", "space_group": "P-1", "property": "magnetic ground state among collinear orders", "method": {"name": "r²SCAN+U (U = 1.7 eV on Mn)", "program": "dft", "known_error": "On oxides and halides with a U in our tests, it told rightly whether a magnet has a net moment or is an antiferromagnet in 158 of 184, missed measured ordered moments by 0.3 μB on average, and gave an order to 10 of 11 that really have none. Its competing phases and elements may have used any of our builds. Put on one zero, their energies agreed within 0.13 meV per atom in nine of ten, but about one magnetic run in fifty ended in another state."}, "notes": ["The moments are spins alone, and a site's is that within a sphere whose radius is about 0.4 of its atom's shortest bond.", "A label such as Mn1 counts that element's sites, in the structure's order.", "In our tests on oxides, the gap in r²SCAN with a U missed measured ones by 0.5 eV on average, and was about as often too wide as too narrow."], "caution": "Some of these results are doubtful; see the notes after them.", "structure": {"cell": {"a": 7.646, "b": 8.147, "c": 9.602, "alpha": 109.64, "beta": 113.73, "gamma": 93.24}, "sites": [["Mn", "2i", 0.0301, 0.2991, 0.4531], ["Mn", "2i", 0.2682, 0.4145, 0.9186], ["Mn", "2i", 0.287, 0.0399, 0.9281], ["Mn", "2i", 0.3082, 0.1149, 0.2952], ["P", "2i", 0.0193, 0.757, 0.9418], ["P", "2i", 0.2932, 0.0366, 0.6021], ["P", "2i", 0.4061, 0.642, 0.752], ["O", "2i", 0.0744, 0.214, 0.2275], ["O", "2i", 0.0911, 0.5878, 0.9104], ["O", "2i", 0.1306, 0.241, -0.01], ["O", "2i", 0.1509, 0.8574, 0.5137], ["O", "2i", 0.1892, 0.5559, 0.6257], ["O", "2i", 0.1877, 0.9259, 0.0595], ["O", "2i", 0.2506, 0.1439, 0.4885], ["O", "2i", 0.2734, 0.1514, 0.7584], ["O", "2i", 0.4228, 0.8321, 0.8728], ["O", "2i", 0.4742, 0.5273, 0.8548], ["O", "2i", 0.4675, 0.3371, 0.3323], ["O", "2i", 0.4936, 0.9822, 0.3491]], "relaxed_in": "r²SCAN+U (U = 1.7 eV on Mn)", "starting_structure": "a calculated one from the Materials Project"}, "values": {"magnetic_order": "antiferromagnetic", "kind_of_order_is_decided_in_this_method": true, "net_moment_μB_per_formula_unit": 0.0, "site_moments_μB": {"Mn1": [4.09, -4.09], "Mn2": [4.1, -4.1], "Mn3": [4.13, -4.13], "Mn4": [3.31, -3.31]}, "list_of_orders": [{"order": "the ground state's order (spins opposed in all of the Mn2–Mn3 pairs at 3.12 Å, all of the Mn3–Mn3 pairs at 3.21 Å, all of the Mn1–Mn1 pairs at 3.21 Å and all of the Mn2–Mn2 pairs at 3.24 Å)", "energy_meV_per_magnetic_atom": -7.9}, {"order": "spins opposed in all of the Mn2–Mn3 pairs at 3.12 Å, all of the Mn3–Mn3 pairs at 3.21 Å, none of the Mn1–Mn1 pairs at 3.21 Å and none of the Mn2–Mn2 pairs at 3.24 Å", "energy_meV_per_magnetic_atom": -6.8}, {"order": "spins opposed in all of the Mn2–Mn3 pairs at 3.12 Å, all of the Mn3–Mn3 pairs at 3.21 Å, all of the Mn1–Mn1 pairs at 3.21 Å and none of the Mn2–Mn2 pairs at 3.24 Å", "energy_meV_per_magnetic_atom": -5.1}, {"order": "parallel spins", "energy_meV_per_magnetic_atom": 0}]}, "ground_state": {"method": "r²SCAN+U", "program": "dft", "energy_above_hull_meV_per_atom": 36}, "notes_on_the_results": {"notes": ["By their coarse meshes of k-points, the list's energies can be several meV off.", "Another structure of this formula, one from the Materials Project in space group Cc, lies 23 meV per atom below the crystal.", "Spins are opposed in all of the Mn2–Mn3 pairs at 3.09 Å and in all of the Mn3–Mn3 pairs at 3.19 Å.", "This is the lowest state found from 50 collinear starts. The list's distances and energies, per Mn, are from rougher runs with fewer k-points, on the structure relaxed from parallel spins. With the two compared states relaxed and with the full k-points, this state lies 9.0 meV per Mn below parallel spins. The list leaves out further states, from −4.8 up.", "The electrons with a U may settle in several states, and this is the lowest that a search found in this cell."]}}